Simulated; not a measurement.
{"material": "amorphous Al₀.₆Ga₀.₄O₁.₂₉N₀.₁₄ on 4H-SiC", "family": "amorphous insulators on GaN and silicon carbide", "design": {"channel": "4H-SiC", "host": "Al", "guest": "Ga", "share": 0.4, "nitrogen": 0.1}, "what": "one cell of amorphous Al₀.₆Ga₀.₄O₁.₂₉N₀.₁₄", "formula": "Al31Ga21N8O66", "method": "Quenched from the melt with the learned potential PET-MAD, which also gave the vibrations, and relaxed with its cell in r²SCAN (our DFT code). The gap with vibrations is from one snapshot, so its difference from the gap at rest is noisy. A gap is at Γ. It passes over one filled level for every 20 anions, and up to as many empty ones that are spread over fewer than ten atoms. The optical permittivity is from r²SCAN in VASP.", "check_against_measurements": {"summary": "Barriers for holes were compared with 18 photoemission values from three groups, mostly of simple oxides on GaN. A change of insulator within one group's values was 0.63 eV off, against 1.03 eV for predicting no change, but among the metal oxides alone it was hardly better than predicting no change. Barriers for electrons failed the same check (1.6 eV off, no better than no change), and oxynitrides, the interface's own dipole and the other properties are unchecked.", "properties": {"barrier for holes": {"bar": "missed, with an error in a change of 0.63 eV, where 0.5 was allowed and predicting no change gives 1.03", "least_change_taken_as_resolved": "0.65 eV"}}, "failed": {"barrier for electrons": "an error in a change of 1.63 eV, against a bar of 0.50 and 1.60 for predicting no change"}}, "known_limit": "Against 12 measured cases on GaN and SiC, ten of this method's conduction edges were within about 0.8 eV, as often high as low. MgO's was about 3 eV too low, and that of an oxide of Al and Ti 1.5 eV too high. So a change in the barrier for electrons between insulators was no better than predicting none.", "caveats": ["By our own rule, a cell is partly crystallised if its cations' strongest Bragg peak is over half a perfect crystal's. Glassy ones have 0.15 to 0.4 of it, and some lie between.", "The hybrid's gaps of these glasses can miss those of real films by about 2 eV either way. Silica's is 9.9 eV against a measured 8.9 (Afanas'ev and Stesmans, 2000), and MgO's barriers on GaN are 2.3 eV for holes and 0.1 for electrons, against a measured 1.2 and 2.8 (Supardan and colleagues, 2019)."], "quench_ps": 14.4, "partly_crystallised": false, "density_g_cm3": 3.665, "optical_permittivity_zz": 3.06, "gap_ev": {"r2scan": 3.306, "hse06": 4.404, "dielectric_dependent_pbe0": 5.881, "dielectric_dependent_pbe0_with_vibrations": 5.565}, "cations": {"Al": {"anions_around": 4.226, "median_bond_angstrom": 1.794}, "Ga": {"anions_around": 4.238, "median_bond_angstrom": 1.886}}, "largest_force_left_ev_angstrom": 0.026, "structure_from_learned_potential": {"lattice_angstrom": [[11.651, 0.0, 0.0], [0.0, 11.651, 0.0], [0.0, 0.0, 11.651]], "sites_fractional": [["O", 0.6231, 0.7084, 0.0842], ["O", 0.9126, 0.4779, 0.3228], ["Ga", 0.4952, 0.4994, 0.8856], ["O", 0.5312, 0.3389, 0.8646], ["Al", 0.8916, 0.8082, 0.7897], ["Ga", 0.7411, 0.1695, 0.1479], ["O", 0.7889, 0.688, 0.4466], ["Al", 0.603, 0.8367, 0.151], ["Al", 0.4764, 0.0722, 0.7816], ["O", 0.0917, 0.7599, 0.0243], ["O", 0.9981, 0.6933, 0.476], ["O", 0.4406, 0.5531, 0.0194], ["Ga", 0.6757, 0.3729, 0.7733], ["Al", 0.5465, 0.2118, 0.9453], ["O", 0.2428, 0.4229, 0.0339], ["Al", 0.3111, 0.6022, 0.321], ["O", 0.2559, 0.3062, 0.3064], ["Ga", 0.6497, 0.7402, 0.387], ["N", 0.3852, 0.7907, 0.5999], ["Al", 0.308, 0.537, 0.1014], ["O", 0.7768, 0.4765, 0.0576], ["O", 0.6123, 0.1077, 0.8468], ["O", 0.3672, 0.0959, 0.2407], ["Al", 0.1407, 0.3202, 0.067], ["O", 0.6195, 0.8483, 0.4937], ["O", 0.625, 0.2551, 0.0653], ["Al", 0.1374, 0.7363, 0.8748], ["O", 0.0385, 0.8093, 0.7974], ["O", 0.1404, 0.0897, 0.3465], ["O", 0.0496, 0.0051, 0.0257], ["O", 0.1938, 0.3786, 0.7398], ["Al", 0.1752, 0.0887, 0.9843], ["Al", 0.9034, 0.5295, 0.6926], ["O", 0.2082, 0.5416, 0.2245], ["O", 0.6526, 0.5191, 0.8518], ["O", 0.0491, 0.3553, 0.185], ["Al", 0.8435, 0.0142, 0.586], ["Ga", 0.3571, 0.839, 0.7485], ["O", 0.9842, 0.2591, 0.7299], ["O", 0.0288, 0.498, 0.6152], ["N", 0.7958, 0.3133, 0.213], ["O", 0.8062, 0.0968, 0.0196], ["Al", 0.9638, 0.228, 0.5831], ["O", 0.8578, 0.8746, 0.6306], ["Ga", 0.9084, 0.3258, 0.8591], ["Ga", 0.4917, 0.1542, 0.3302], ["O", 0.1499, 0.5821, 0.8669], ["O", 0.1511, 0.4692, 0.4403], ["Ga", 0.4409, 0.3487, 0.6828], ["O", 0.4267, 0.123, 0.9478], ["Ga", 0.9089, 0.4374, 0.1585], ["O", 0.2557, 0.9617, 0.0045], ["Al", 0.3718, 0.1215, 0.5882], ["O", 0.7827, 0.1163, 0.6853], ["Al", 0.5275, 0.6131, 0.1472], ["Al", 0.3698, 0.3369, 0.4125], ["O", 0.4795, 0.0172, 0.6302], ["O", 0.2476, 0.0454, 0.6067], ["O", 0.6814, 0.4451, 0.4153], ["O", 0.2804, 0.7585, 0.8499], ["O", 0.8825, 0.862, 0.0819], ["N", 0.4055, 0.5055, 0.7532], ["O", 0.9759, 0.0778, 0.5564], ["Al", 0.2697, 0.819, 0.4827], ["Al", 0.6775, 0.3847, 0.1249], ["N", 0.469, 0.9052, 0.1277], ["O", 0.6544, 0.1044, 0.2605], ["Al", 0.943, 0.7135, 0.0628], ["Ga", 0.1417, 0.4175, 0.295], ["O", 0.2402, 0.595, 0.6326], ["N", 0.9034, 0.4863, 0.8423], ["O", 0.181, 0.1453, 0.8522], ["Ga", 0.366, 0.9336, 0.2463], ["Ga", 0.7865, 0.5674, 0.9236], ["O", 0.2375, 0.6841, 0.4234], ["Al", 0.7103, 0.1998, 0.5749], ["Al", 0.1443, 0.8903, 0.0764], ["Al", 0.4848, 0.9102, 0.5149], ["N", 0.6051, 0.3189, 0.628], ["O", 0.9103, 0.7053, 0.2204], ["O", 0.5721, 0.6318, 0.3094], ["O", 0.7721, 0.4653, 0.6517], ["Ga", 0.122, 0.6042, 0.5235], ["O", 0.378, 0.1855, 0.4547], ["O", 0.3816, 0.6451, 0.1922], ["Al", 0.2343, 0.1659, 0.2555], ["Al", 0.2458, 0.52, 0.7655], ["O", 0.544, 0.5684, 0.5558], ["Al", 0.5487, 0.4728, 0.3355], ["Ga", 0.1324, 0.0737, 0.5116], ["O", 0.8465, 0.9595, 0.8536], ["O", 0.9512, 0.9382, 0.316], ["O", 0.8355, 0.2764, 0.5081], ["Ga", 0.1713, 0.3821, 0.5771], ["O", 0.4049, 0.1965, 0.7174], ["N", 0.696, 0.8647, 0.2757], ["O", 0.1943, 0.8972, 0.219], ["O", 0.3774, 0.8747, 0.3928], ["O", 0.5096, 0.3118, 0.3433], ["O", 0.9838, 0.5587, 0.0705], ["O", 0.7678, 0.2629, 0.8542], ["O", 0.3342, 0.3716, 0.5593], ["Al", 0.7628, 0.0996, 0.8409], ["Al", 0.9026, 0.9814, 0.9956], ["Al", 0.6662, 0.993, 0.3713], ["O", 0.1023, 0.2493, 0.5297], ["Ga", 0.4118, 0.6196, 0.6218], ["O", 0.3981, 0.4892, 0.3715], ["O", 0.1892, 0.1816, 0.1068], ["O", 0.4423, 0.9335, 0.8387], ["O", 0.7396, 0.0674, 0.4853], ["N", 0.0478, 0.3281, 0.9422], ["O", 0.5258, 0.0236, 0.4099], ["O", 0.1434, 0.9002, 0.466], ["Al", 0.6503, 0.4641, 0.5627], ["Al", 0.8762, 0.7439, 0.5594], ["O", 0.5699, 0.4673, 0.1822], ["Ga", 0.4139, 0.9705, 0.9951], ["Al", 0.0973, 0.9431, 0.3293], ["Ga", 0.8063, 0.3576, 0.3692], ["Al", 0.1189, 0.268, 0.8087], ["Ga", 0.8511, 0.8554, 0.2373], ["Ga", 0.0387, 0.4947, 0.935], ["Ga", 0.9089, 0.6298, 0.3567], ["O", 0.8573, 0.7103, 0.9268], ["O", 0.8703, 0.6777, 0.6934]]}, "structure_after_r2scan": {"lattice_angstrom": [[11.63, 0.246, 0.017], [0.246, 11.686, 0.063], [0.017, 0.063, 11.568]], "sites_fractional": [["O", 0.6261, 0.7043, 0.0835], ["O", 0.9091, 0.4747, 0.32], ["Ga", 0.493, 0.4994, 0.8836], ["O", 0.5322, 0.3399, 0.865], ["Al", 0.8906, 0.8068, 0.7883], ["Ga", 0.7448, 0.1701, 0.1466], ["O", 0.7861, 0.6763, 0.4497], ["Al", 0.61, 0.8312, 0.1542], ["Al", 0.4795, 0.0715, 0.7852], ["O", 0.093, 0.7586, 0.0265], ["O", 0.9941, 0.6967, 0.4739], ["O", 0.4381, 0.5587, 0.0156], ["Ga", 0.6755, 0.3741, 0.7731], ["Al", 0.5462, 0.2124, 0.9467], ["O", 0.2533, 0.417, 0.0393], ["Al", 0.3063, 0.6055, 0.3174], ["O", 0.2548, 0.3064, 0.3059], ["Ga", 0.6451, 0.7342, 0.3918], ["N", 0.3827, 0.7916, 0.6067], ["Al", 0.3069, 0.5389, 0.0982], ["O", 0.776, 0.4759, 0.0551], ["O", 0.6154, 0.1088, 0.847], ["O", 0.3675, 0.0949, 0.244], ["Al", 0.1472, 0.3212, 0.0651], ["O", 0.6177, 0.8326, 0.5074], ["O", 0.6252, 0.2564, 0.0652], ["Al", 0.1393, 0.7348, 0.8757], ["O", 0.0377, 0.805, 0.795], ["O", 0.1395, 0.0905, 0.3463], ["O", 0.05, 0.0001, 0.0279], ["O", 0.1933, 0.377, 0.7379], ["Al", 0.1714, 0.0849, 0.987], ["Al", 0.899, 0.5295, 0.6897], ["O", 0.2043, 0.5479, 0.2204], ["O", 0.6495, 0.521, 0.8507], ["O", 0.0526, 0.3578, 0.1823], ["Al", 0.8476, 0.0161, 0.5862], ["Ga", 0.3565, 0.8427, 0.755], ["O", 0.986, 0.2606, 0.73], ["O", 0.0278, 0.4997, 0.6139], ["N", 0.7982, 0.3114, 0.2091], ["O", 0.8098, 0.0984, 0.0159], ["Al", 0.9633, 0.2286, 0.5837], ["O", 0.8577, 0.8753, 0.6277], ["Ga", 0.9097, 0.3278, 0.86], ["Ga", 0.4915, 0.1518, 0.332], ["O", 0.1518, 0.5808, 0.8683], ["O", 0.1478, 0.4753, 0.4362], ["Ga", 0.4407, 0.3493, 0.6793], ["O", 0.4302, 0.1229, 0.9502], ["Ga", 0.9083, 0.4357, 0.1548], ["O", 0.259, 0.9599, 0.0096], ["Al", 0.3719, 0.1224, 0.5914], ["O", 0.786, 0.1199, 0.6848], ["Al", 0.5235, 0.6164, 0.144], ["Al", 0.3688, 0.3376, 0.4105], ["O", 0.4808, 0.0151, 0.6332], ["O", 0.2495, 0.0487, 0.611], ["O", 0.6783, 0.4435, 0.4113], ["O", 0.2812, 0.7623, 0.8571], ["O", 0.8787, 0.8609, 0.0826], ["N", 0.4032, 0.5041, 0.7504], ["O", 0.9783, 0.0789, 0.5587], ["Al", 0.2712, 0.8193, 0.4872], ["Al", 0.6773, 0.3852, 0.121], ["N", 0.4744, 0.9029, 0.1323], ["O", 0.658, 0.1035, 0.2573], ["Al", 0.9437, 0.7126, 0.0628], ["Ga", 0.1419, 0.4235, 0.2903], ["O", 0.2348, 0.601, 0.6346], ["N", 0.9, 0.4876, 0.8409], ["O", 0.1787, 0.1394, 0.8525], ["Ga", 0.3696, 0.933, 0.2504], ["Ga", 0.7821, 0.5719, 0.9226], ["O", 0.2381, 0.6882, 0.4241], ["Al", 0.7106, 0.2024, 0.5731], ["Al", 0.15, 0.8849, 0.079], ["Al", 0.4868, 0.9075, 0.5191], ["N", 0.6057, 0.3218, 0.6274], ["O", 0.9166, 0.7036, 0.2225], ["O", 0.5656, 0.6346, 0.3077], ["O", 0.7705, 0.4661, 0.6488], ["Ga", 0.1214, 0.6091, 0.5223], ["O", 0.3815, 0.1864, 0.4571], ["O", 0.3759, 0.6482, 0.1882], ["Al", 0.2327, 0.1669, 0.2564], ["Al", 0.2436, 0.5161, 0.7624], ["O", 0.5374, 0.5674, 0.5509], ["Al", 0.5451, 0.473, 0.3329], ["Ga", 0.1342, 0.0731, 0.513], ["O", 0.8481, 0.9586, 0.8526], ["O", 0.9519, 0.9411, 0.3139], ["O", 0.8343, 0.2752, 0.5058], ["Ga", 0.1641, 0.3835, 0.5735], ["O", 0.4072, 0.1982, 0.7183], ["N", 0.6993, 0.8597, 0.2819], ["O", 0.1978, 0.8944, 0.223], ["O", 0.3786, 0.8765, 0.3993], ["O", 0.5099, 0.3094, 0.3419], ["O", 0.9816, 0.5582, 0.0679], ["O", 0.771, 0.2647, 0.8545], ["O", 0.3298, 0.3735, 0.5568], ["Al", 0.7664, 0.1026, 0.8415], ["Al", 0.9042, 0.9779, 0.9949], ["Al", 0.6721, 0.9953, 0.3679], ["O", 0.0998, 0.2515, 0.5268], ["Ga", 0.4076, 0.6225, 0.624], ["O", 0.3938, 0.4885, 0.3663], ["O", 0.188, 0.1789, 0.1068], ["O", 0.4445, 0.9335, 0.8423], ["O", 0.74, 0.0678, 0.485], ["N", 0.0523, 0.3312, 0.9406], ["O", 0.5305, 0.0169, 0.409], ["O", 0.1439, 0.9043, 0.4704], ["Al", 0.6491, 0.4649, 0.5596], ["Al", 0.8682, 0.7438, 0.558], ["O", 0.5682, 0.4693, 0.1796], ["Ga", 0.417, 0.9712, 0.9998], ["Al", 0.0979, 0.9451, 0.3307], ["Ga", 0.8063, 0.3561, 0.3648], ["Al", 0.1217, 0.2664, 0.807], ["Ga", 0.8554, 0.8534, 0.241], ["Ga", 0.036, 0.4969, 0.9301], ["Ga", 0.9092, 0.6247, 0.358], ["O", 0.856, 0.7114, 0.9261], ["O", 0.865, 0.6782, 0.6935]]}, "run_times": ["r²SCAN and HSE06 on the channel's crystal in our DFT code (8 atoms): 8 s on 16 vCPUs (Intel Xeon).", "melt, quench and vibrations of the glass with PET-MAD, 6 runs (126 atoms): 2,597 to 2,928 s each on 4 vCPUs (AMD EPYC).", "r²SCAN relaxation of the glass in our DFT code, 6 runs (126 atoms): 178 to 878 s each on 16 vCPUs (AMD EPYC, Intel Xeon).", "levels of the glass in our DFT code, once with HSE06 and twice with dielectric-dependent PBE0, 6 runs (126 atoms): 267 to 640 s each on 16 vCPUs (AMD EPYC, Intel Xeon).", "melt and quench of the insulator on the channel with PET-MAD, 10 runs (296 atoms): 1,294 to 2,196 s each on 16 vCPUs (AMD EPYC).", "r²SCAN relaxation of the stack in our DFT code, 10 runs (392 atoms): 162 to 432 s each on 16 vCPUs (AMD EPYC, Intel Xeon)."]}